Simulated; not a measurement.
{"formula": "SrAlSiN3", "space_group": "P2_1", "property": "dielectric response", "method": {"name": "r²SCAN perturbation theory, at 0 K", "program": "dft", "known_error": "In our tests against measurements, in r²SCAN, electronic permittivities of main-group and closed-shell compounds were typically 4% too high (65 crystals), and static ones under 20 were 4% off (85, mostly measured at room temperature)."}, "notes": ["The indices and the reflectance, at normal incidence, hold well below the gap and above the vibrations, and the polarisability is by Clausius and Mossotti's relation. A single permittivity is a mean over directions, and the single index and the reflectance follow from the mean electronic permittivity. The principal indices are listed lowest first, and the birefringence is their spread.", "Tensors have x along a and y in the plane of a and b, and a Born tensor is that of the atom at its site's listed position, with a row for each direction of the field. An element's sites are numbered in the structure's order.", "The listed frequencies are harmonic, at Γ and transverse, with each degenerate set given once. Stability away from Γ wasn't calculated.", "The static permittivity is for a cell that keeps its shape, so it leaves out any part from a piezoelectric strain.", "The remaining notes are on the crystal's structure and ground state.", "The gap in r²SCAN is typically 20 to 30% too narrow, by our tests."], "caution": "Some of these results are doubtful; see the notes after them.", "structure": {"cell": {"a": 5.692, "b": 5.16, "c": 5.725, "beta": 119.35}, "sites": [["Sr", "2a", 0.1835, 0, 0.1891], ["Al", "2a", 0.4737, 0.982, 0.8266], ["Si", "2a", 0.1708, 0.4875, 0.5277], ["N", "2a", 0.1386, 0.1572, 0.6033], ["N", "2a", 0.2831, 0.5005, 0.2996], ["N", "2a", 0.3825, 0.6331, 0.8354]], "relaxed_in": "r²SCAN", "starting_structure": "a calculated one from the Materials Project"}, "values": {"static_permittivity": 11.9, "electronic_permittivity": 4.56, "ionic_permittivity": 7.31, "refractive_index": 2.14, "principal_refractive_indices": [2.101, 2.136, 2.17], "birefringence": 0.069, "reflectance_below_the_gap": 0.131, "electronic_polarisability_Å3_per_formula_unit": 9.5, "static_permittivity_tensor": [[12.3, 0, 0.4], [0, 11.1, 0], [0.4, 0, 12.2]], "electronic_permittivity_tensor": [[4.63, 0, -0.13], [0, 4.56, 0], [-0.13, 0, 4.49]], "born_charges_e": [{"site": "Sr", "mean": 2.5, "tensor": [[2.57, 0.04, -0.07], [0.05, 2.5, 0.07], [-0.09, 0.06, 2.44]]}, {"site": "Al", "mean": 2.64, "tensor": [[2.65, -0.05, -0.07], [-0.09, 2.56, 0], [-0.13, 0.14, 2.72]]}, {"site": "Si", "mean": 3.09, "tensor": [[3.18, -0.06, -0.17], [-0.12, 3.14, -0.03], [-0.13, 0.09, 2.96]]}, {"site": "N1", "mean": -2.73, "tensor": [[-2.86, -0.39, -0.26], [-0.31, -3.07, 0.1], [-0.22, 0.08, -2.26]]}, {"site": "N2", "mean": -2.8, "tensor": [[-3.22, 0.01, 0.63], [0.03, -2.49, 0.01], [0.62, -0.01, -2.7]]}, {"site": "N3", "mean": -2.71, "tensor": [[-2.32, -0.21, -0.05], [-0.14, -2.64, -0.18], [-0.05, -0.19, -3.16]]}], "infrared_active_frequencies_cm-1": [122, 132, 154, 167, 177, 205, 226, 270, 281, 322, 373, 386, 390, 408, 422, 429, 473, 478, 524, 534, 579, 605, 615, 668, 707, 719, 757, 822, 822, 863, 874, 946, 947], "permittivity_that_each_adds": [0.0, 0.03, 1.24, 0.3, 0.71, 1.3, 0.01, 0.04, 0.05, 0.05, 0.19, 0.22, 0.02, 0.06, 0.11, 0.3, 0.19, 0.5, 0.1, 0.03, 0.02, 0.02, 0.02, 0.24, 0.23, 0.38, 0.32, 0.19, 0.06, 0.02, 0.2, 0.17, 0.0], "other_optical_frequencies_cm-1": [], "highest_polar_longitudinal_frequency_cm-1": 1047}, "ground_state": {"method": "r²SCAN", "program": "dft", "energy_above_hull_meV_per_atom": 6, "magnetic_order": "none"}, "notes_on_the_results": {"notes": ["The k-mesh may be coarse for the vibrations. It wasn't refined further, since a small error in their forces would change the static permittivity by under 4%.", "Of the 7.31 that the ions add to the mean permittivity, 1.30 comes from the vibration at 205 cm⁻¹ (kinetic energy 52% Sr, 28% N and 11% Si), 1.24 from that at 154 cm⁻¹ (61% Sr, 20% N and 11% Si) and 0.71 from that at 177 cm⁻¹ (52% Sr, 21% N, 13% Si and 13% Al). The polar vibrations' mean frequency, weighted by what each adds and taken over inverse squares, is 236 cm⁻¹.", "The lowest optical vibration's kinetic energy is 94% Sr, and the highest one's 86% N and 13% Si."]}, "run_times": {"this_property": ["r²SCAN DFPT Γ-point phonons, permittivity and Born charges with their ground state (12 atoms, 64 k-points, further k-points of its own for the field's response): 1.8 min on 4 vCPUs (Intel Xeon Platinum 8175M)."]}}